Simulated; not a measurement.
{"formula": "CsLiHgS2", "space_group": "Cmme", "property": "relaxed structure and formation energy", "method": {"name": "r²SCAN+rVV10", "program": "dft"}, "notes": ["A learned potential took the relaxation's first steps, and DFT finished it. No distortion of lower symmetry was looked for, except any that an order of spins or orbitals brings, so the crystal may be unstable against one.", "The values with spin–orbit coupling rest on a further run, with no atom moved. All the others leave it out.", "The hull is built from a list of measured and predicted phases of these elements, in the same method. Most of those were relaxed by a learned potential and then loosely by DFT, which in a few left the potential's cell as it was.", "The gap in r²SCAN+rVV10 is typically 20 to 30% too narrow, by our tests.", "With spin–orbit coupling a gap in r²SCAN+rVV10 is usually too narrow, so it needn't be nearer the real one than the gap without."], "caution": "Some of these results are doubtful; see the notes after them.", "values": {"formation_energy_eV_per_atom": -1.072, "energy_above_hull_meV_per_atom": 0, "cohesive_energy_eV_per_atom": 2.93, "band_gap_eV": 2.88, "gap_is_direct": false, "least_direct_gap_eV": 3.1, "density_g_per_cm3": 4.99, "volume_Å3_per_atom": 26.9, "magnetic_order": "none", "formation_energy_with_spin_orbit_eV_per_atom": -1.081, "band_gap_with_spin_orbit_eV": 2.68, "least_direct_gap_with_spin_orbit_eV": 2.91, "dimensions_of_bonding": 3, "is_polar": false, "nearest_neighbours_Å": {"Hg–S": 2.33, "Li–S": 2.51, "Cs–S": 3.55}, "neighbours": {"Cs": "8 S (2 at 3.55, 4 at 3.71 and 2 at 3.84 Å) and 2 Hg at 3.86 Å [CsS₈ cube]", "Li": "4 S at 2.51 Å [LiS₄ tetrahedron, angles 105 to 118°]", "Hg": "2 S at 2.33 Å (180° apart)", "S": "1 Hg at 2.33 Å, 2 Li at 2.51 Å and 4 Cs (1 at 3.55, 2 at 3.71 and 1 at 3.84 Å)"}, "shortest_distances_of_other_pairs_Å": {"Li–Li": 3.07, "Hg–Hg": 3.07, "Li–Hg": 3.43}, "lowest_mixture_of_other_formulas": [{"formula": "Cs2Hg3S4", "space_group": "Ibam", "share_of_atoms": 0.45, "formation_energy_eV_per_atom": -0.75, "structure_is_from": "the Materials Project"}, {"formula": "Li2S", "space_group": "Fm-3m", "share_of_atoms": 0.3, "formation_energy_eV_per_atom": -1.511, "structure_is_from": "the Materials Project"}, {"formula": "Cs2HgS2", "space_group": "Pbam", "share_of_atoms": 0.25, "formation_energy_eV_per_atom": -1.048, "structure_is_by_analogy": true}], "energy_above_that_mixture_meV_per_atom": -19}, "structure": {"cell": {"a": 6.146, "b": 14.265, "c": 6.137}, "sites": [["Cs", "4g", 0, 0.25, 0.26], ["Li", "4a", 0.25, 0, 0], ["Hg", "4d", 0, 0, 0.5], ["S", "8m", 0, 0.1057, 0.7886]], "relaxed_in": "r²SCAN+rVV10", "before_relaxation": {"source": "a guess, made by putting other elements into another crystal's structure, and relaxing or resizing it with learned potentials", "space_group": "Cmme", "cell": {"a": 6.248, "b": 14.418, "c": 6.168}, "sites": [["Cs", "4g", 0, 0.25, 0.2643], ["Li", "4a", 0.25, 0, 0], ["Hg", "4d", 0, 0, 0.5], ["S", "8m", 0, 0.1047, 0.7876]]}}, "notes_on_the_results": {"notes": ["Through its 4 S, Li shares edges with 2 Li. That count leaves out Cs and Hg.", "The formation energy is relative to bcc Cs, bcc Li, solid Hg and orthorhombic S₈.", "Learned potentials relaxed some other structures of this formula and put them higher, and DFT didn't calculate them, so one may still be lower. The nearest is in space group I-4m2, and is estimated to lie about 10 meV per atom higher.", "The relaxed crystal is itself among the listed phases, one built by analogy with a form of CsLiHgTe₂.", "No moments survive from a start with parallel spins.", "The band gap is indirect, from the zone-boundary point k = (0, 0, 0.5) to the zone-boundary point k = (0, 1, 0). The least direct gap lies at the zone-boundary point k = (0, 1, 0). Here k is in the reciprocal axes of the conventional cell."], "on_the_method": {"known_error": "On compounds with a large volume per atom in our tests, it missed measured formation enthalpies by 0.06 eV per atom and volumes by 1.7% on average. Its competing phases and elements may have used any of our builds. Put on one zero, their energies agreed within 0.13 meV per atom in nine of ten, but about one magnetic run in fifty ended in another state."}}, "run_times": {"relaxation_and_ground_state": ["The learned potential PET-MAD, first guess at the structure, which DFT may not use (10 atoms): 15 s on 4 vCPUs (AMD EPYC).", "r²SCAN+rVV10 single point, 3 runs (10 atoms): from 11 s (36 k-points) to 17 s (144 k-points) on 4 vCPUs (Intel Xeon), summing to 42 s.", "r²SCAN+rVV10 relaxation (10 atoms, 36 k-points, 5 steps): 16 s on 4 vCPUs (Intel Xeon).", "r²SCAN+rVV10 single point with band energies (10 atoms, 36 k-points, bands at 64 k-points): 6 s on 16 vCPUs (Intel Xeon).", "r²SCAN+rVV10 single point with band energies, 2 runs (10 atoms, 36 k-points): 11 s (bands at 26 k-points) and 11 s (bands at 7 k-points) on 4 vCPUs (Intel Xeon).", "r²SCAN+rVV10+SOC single point with band energies, 2 runs (10 atoms, 36 k-points): 6 s (with a search for the band edges over many further k-points) and 10 s (bands at 10 k-points) on 16 vCPUs.", "Together these used 12 vCPU-minutes."]}}